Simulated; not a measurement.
{"material": "amorphous In₅₀Hf₃₀Ga₂₀ oxide", "nominal_atomic_percent": {"Ga": 7.55, "Hf": 11.32, "In": 18.87, "O": 62.26}, "how_its_cells_were_made": "The learned potential PET-MAD-S 1.6 cooled 6 melts of about 98 atoms (starting temperature 3800 to 4500 K) at 87 to 250 K/ps, with its pressure corrected to DFT's, to 45% of their starting temperature, and then to 300 K in a few ps. VASP, in r²SCAN+rVV10 without spin, then relaxed each glass's atoms and volume at 0 K. Springs kept the hot anions from pairing. So fast a quench leaves more disorder than a real glass has, and the composition may really crystallise or unmix.", "cells": 6, "density": {"method": "The volume that VASP's r²SCAN+rVV10 gave after the learned potential's quench.", "known_error": "It was 4% from the measured density (root mean square) in 45 oxide glasses and dense films.", "g_per_cm3": 7.3}, "thermal_conductivity": {"method": "Calculated by the harmonic theory of Allen and Feldman, in r²SCAN+rVV10 without spin, by our plane-wave PAW DFT code. That relaxed each cell's atoms again at its volume, to 0.003 eV/Å, and found its force constants by perturbation theory, at 500 eV and Γ. They were interpolated to 4×4×4 wavevectors, with the long-ranged forces of the Born charges. A mode's diffusivity sums its couplings to the others by the heat flux, and we gave that sum's delta function a Gaussian's standard deviation of 1 to 1.1 meV, which is four spacings of the lower half of the modes. The modes have Bose–Einstein statistics, and the structure is frozen at every temperature. Anharmonicity, the long free paths of sound waves, any electrons' heat and a film's interfaces are left out.", "known_error": "It usually reads low, and it failed its check on films. For about 55 bulk oxide glasses at room temperature, it gave a median 0.8 of the measured value, and 0.65 to 1.1 for eight in ten. About a quarter of those were measured as diffusivities, which we multiplied by our own heat capacities. For 19 oxide and nitride films the median was 0.8 too, but that range was 0.5 to 1.6, and it predicted the changes between one laboratory's films no better than assuming none. In–Zn and In–Ga–Zn oxides read 0.45 to 0.75, and no oxide of Hf or Zr could be checked. Other temperatures are nearly unchecked, and the cold values can be much lower still, as Si₃N₄'s was at 100 K.", "numerical_tests": "In tests on three to fourteen oxide cells each, other k-points, a higher cutoff or HSE06 moved the value at 300 K by under 2%. Twice the atoms moved Al₂O₃'s by 2%, and SiO₂'s by −1 ± 8%. VASP's force constants, with our own sum, agreed within 3% in two cells.", "cautions": ["Some of these results are doubtful; see the notes after them."], "at_300_k_w_per_m_k": 0.765, "its_standard_error_over_the_cells": 0.02, "by_cell_at_300_k_w_per_m_k": {"1": 0.776, "2": 0.815, "3": 0.789, "4": 0.693, "5": 0.756, "6": 0.761}, "thermal_diffusivity_at_300_k_mm2_per_s": 0.31, "by_temperature_w_per_m_k": {"100 K": 0.413, "150 K": 0.548, "200 K": 0.646, "250 K": 0.716, "300 K": 0.765, "400 K": 0.826, "500 K": 0.859, "600 K": 0.879}, "notes_on_the_results": {"cautions": ["In cell 4, some interpolated modes away from Γ are imaginary, and are left out."]}}, "minimum_thermal_conductivity": {"method": "Cahill and Pohl's formula, for comparison, with the speeds of sound from Voigt's averages of VASP's r²SCAN+rVV10 elastic constants. For those a learned potential proposed how the ions follow a strain.", "known_error": "For about 75 oxides and nitrides, the value at 300 K was a median 1.0 times the measured one, and 0.7 to 1.6 for eight in ten. Such cells' Young's moduli average about a fifth under the measured ones, so the speeds are probably a tenth low.", "longitudinal_and_transverse_speeds_km_per_s": [4.58, 2.33], "at_300_k_w_per_m_k": 0.85, "at_high_temperature_w_per_m_k": 0.93}, "thermodynamics": {"method": "Our harmonic sums over the same r²SCAN+rVV10 modes of our DFT code, at constant volume.", "known_error": "They weren't checked against measurements. They leave out anharmonicity, expansion, the glass transition and the configurational entropy.", "heat_capacity_j_per_g_k": {"100 K": 0.151, "150 K": 0.219, "200 K": 0.271, "250 K": 0.31, "300 K": 0.338, "400 K": 0.374, "500 K": 0.394, "600 K": 0.406}, "vibrational_entropy_at_300_k_j_per_k_and_mole_of_atoms": 21.5, "zero_point_energy_mev_per_atom": 64.2}, "vibrations": {"method": "Our sums over the same harmonic r²SCAN+rVV10 modes and Allen–Feldman diffusivities of our DFT code, with the cells pooled. A participation ratio is 1 where all atoms share a mode's energy equally.", "known_error": "They weren't checked against measurements. In four cells of various glasses, VASP's wavenumbers agreed within about 5 cm⁻¹ (root mean square). So small a cell describes the lowest band poorly, and overstates a localised mode's participation ratio.", "columns": ["per cent of the modes", "their mean diffusivity in mm²/s", "per cent of the conductivity at 300 K", "their mean participation ratio at Γ", "per cent of the infrared intensity at Γ, by the Born charges of every cell"], "by_wavenumber_per_cm": {"0 to 50": [2.2, 0.773, 7.0, 0.18, 0.2], "50 to 100": [9.2, 0.451, 17.1, 0.26, 1.0], "100 to 150": [11.2, 0.375, 17.0, 0.31, 1.9], "150 to 200": [9.6, 0.327, 12.4, 0.37, 3.6], "200 to 250": [8.8, 0.256, 8.6, 0.38, 6.2], "250 to 300": [7.3, 0.227, 6.0, 0.36, 8.1], "300 to 350": [6.5, 0.24, 5.3, 0.31, 11.5], "350 to 400": [5.9, 0.249, 4.7, 0.27, 12.5], "400 to 450": [5.9, 0.265, 4.7, 0.26, 14.2], "450 to 500": [6.4, 0.265, 4.7, 0.27, 14.6], "500 to 550": [6.2, 0.264, 4.2, 0.26, 9.0], "550 to 600": [5.8, 0.254, 3.4, 0.26, 6.1], "600 to 650": [5.0, 0.236, 2.5, 0.22, 4.6], "650 to 700": [4.4, 0.2, 1.6, 0.18, 3.1], "700 to 750": [3.0, 0.131, 0.7, 0.13, 1.9], "750 to 800": [2.1, 0.061, 0.2, 0.07, 1.3], "800 to 850": [0.3, 0.034, 0.0, 0.03, 0.3]}}, "dielectric_response": {"method": "Perturbation theory in r²SCAN+rVV10 by our DFT code, on a shifted 2×2×2 mesh, with the ions' part from the harmonic modes at Γ. One soft mode can dominate that part in a cell, so these are medians over every cell.", "known_error": "These weren't themselves checked against measurements. In 356 oxide cells both constants were a median 2% above those of a method in VASP, whose static constant erred by about 25% against measured oxides. That one was 1.6 to 1.8 times too high for five of nine films with much La or Zr, and only 0.4 to 0.6 of the four highest measured constants, those of Nb₂O₅, SrTa₂O₆, LaLuO₃ and a bismuth borate.", "electronic_dielectric_constant": 4.18, "static_dielectric_constant": 16.2, "mean_born_charges_e": {"Ga": 3.0, "Hf": 4.77, "In": 3.31, "O": -2.24}}, "notes_on_the_results": {"remarks": ["1 of the 6 melts showed Bragg peaks at first, and ended amorphous only when cooled again, faster."]}, "run_times": ["r²SCAN+rVV10 relaxation, perturbation theory with a field and Allen–Feldman sums in our DFT code, 6 runs (98 to 101 atoms): 664 to 739 s each on 16 vCPUs (AMD EPYC)."]}